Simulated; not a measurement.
{"fragment": "H2O", "formula": "H2O", "covered_by": "Me-amd*, 4 in the cell, or 2.4 a nm²", "abbreviations": {"Me-amd": "N,N'-dimethylacetamidinate, C4H9N2"}, "face": "Ru(10-15)", "about": "Part of a network of reactions for the thermal atomic layer deposition of Ru on itself. The slab was cut from the crystal at rev-vdW-DF2's lattice (a = 2.711, c = 4.276 Å), and is 7.2 Å thick, with its lowest 50% of atoms held. It has narrow (0001) terraces, between steps of both close-packed sorts. In rev-vdW-DF2's tests of this slab with Cl, CO and an adatom, a finer k-mesh than the energies' moved an energy of adsorption by up to 0.01 eV (0.6%), a wider cell (where the site was the same) by 0.01 eV (0.6%), and more held layers by 0.13 eV (7.0%), where the percentages are of those energies' mean size.", "method": "Plane-wave PAW DFT in our DFT code. rev-vdW-DF2 made the structures and vibrations, from starts that learned potentials proposed, and r²SCAN+rVV10, optB88-vdW and RPBE are single points on those structures. optB88-vdW is close kin to rev-vdW-DF2, so their agreement shows little. RPBE has no dispersion, so it binds large fragments too weakly, to the slab and to each other. A star marks what is adsorbed. Energies are electronic, with no zero-point energy unless they say so. PET-MAD ran with D3 dispersion. The slab is Ru100, with its lowest 50 atoms held, in a cell of 1.69 nm² by 25 Å, with a dipole correction. Its k-mesh is 2×2 shifted for structures and 2×2 shifted for energies, which are extrapolated from a Gaussian smearing of 0.2 eV. Each energy had a search for lower electronic states. rev-vdW-DF2's also tested for a magnet, and the other methods have spin only where it found one. In a bond or a structure the slab's atoms are marked (s) and the layer's (l), and z is from the slab's highest atom under the layer alone. Atoms count as bonded within 1.22 times the sum of their covalent radii plus 0.1 Å, and hollows of different stacking aren't told apart. Wavenumbers are with the slab held still, so by the reduced mass the stretch of a bond to one of its atoms is too low, by up to about half where that atom is much the lighter. The layer is held still too, so the stretch of a heavy atom's bond to one of its light atoms can be several times too low. The layer's copies are spectators, and whatever the equation names is added to them. Every structure has that same count, which stay whole on the slab but are arranged anew, and its energy is taken against the layer alone, as its own search arranged it, which needn't be the lowest way. What is added can squeeze the spectators into the rest of a small cell, which can cost more than on a wide face at this coverage. Only a metal atom that is added, bare or in a complex, may bond to spectators, and not if one of its ligands is their like. Any other bond to one counts as another species, and so as another step. Whether such a layer would form, or last at a process's temperature, isn't tested here.", "the_layer_alone_in_rev-vdW-DF2": {"copies_by_their_bonds": {"N to 1 Ru (×2)": 4}}, "known_errors": ["Against 9 binding energies of H, O and small molecules on Ru, Rh and Ir, derived from measurements, the mean absolute error was 0.33 eV (29% of the mean size) in rev-vdW-DF2, 0.49 (43%) in r²SCAN+rVV10, 0.33 (29%) in optB88-vdW and 0.29 (25%) in RPBE. In rev-vdW-DF2, all of them were too strong. RPBE's error is mostly that of NH₃ and two alkanes, which it binds too weakly or not at all. In rev-vdW-DF2, 7 differences between them of over 0.2 eV (0.61 on average) were 25% off, and 100% had the right sign. So rev-vdW-DF2 missed our pass mark (0.2 eV and 25%, with differences under 50% off and 85% right in sign). Trends between faces are barely tested. No measured case had a halogen, a precursor or a large ligand, or was on Mo or a compound.", "That check is of clean faces. Among spectators only two values were checked, water's binding among O on Ru and CO's barrier to burning among O on Rh (with 0.44 of a layer, against the measured 0.5), and the mean absolute error was 0.18 eV (20% of the mean size) in rev-vdW-DF2, 0.33 (37%) in r²SCAN+rVV10, 0.18 (21%) in optB88-vdW and 0.27 (30%) in RPBE. These are too few for a pass.", "A lower arrangement may exist. A fragment that is no step's reactant has seldom had such a start.", "Of 161 random states and tops on covered faces, a search twice as long from another seed found one lower by over 0.1 eV for 29 (18%), by 1.12 eV at most, and only a higher one for 25. It found one for 1 of the 2 that had none.", "In 14 random cases with no spin in the narrower cells, VASP's r²SCAN+rVV10 gave the saddles' heights over their two ends within 0.008 eV of this program's on average (1.0% of their mean size), and 0.04 eV at worst."], "search": "The learned potential PET-MAD relaxed 66 starts, and then 32 changes to the lowest. Some were set aside, as it bonded to a spectator (2 starts). Another learned potential relaxed the lowest again. DFT relaxed 4 of the proposed structures.", "reaction": "H2O(g) → H2O*", "its_energy_eV": {"covered": {"rev-vdW-DF2": -0.64, "r²SCAN+rVV10": -0.79, "optB88-vdW": -0.65, "RPBE": 0.07, "range": "0.86 eV, 160% of their mean size (0.15 eV without RPBE)", "signs": "differ, but only by RPBE's"}, "clean": {"rev-vdW-DF2": -0.84, "r²SCAN+rVV10": -1.0, "optB88-vdW": -0.83, "RPBE": -0.41}}, "rise_from_the_clean_face_eV": {"rev-vdW-DF2": 0.2, "r²SCAN+rVV10": 0.2, "optB88-vdW": 0.18, "RPBE": 0.48, "range": "0.30 eV, 113% of their mean size (0.02 eV without RPBE)", "signs": "agree"}, "in_rev-vdW-DF2": {"bonded": "O to 1 Ru", "bonded_on_the_clean_face": "O to 1 Ru", "bonds_to_the_slab_Å": {"O1–Ru(s)": [2.35]}, "own_bonds_Å": {"O1–H2": 0.99, "O1–H3": 0.99}, "bader_charge_e": -0.04, "bader_charges_e": {"O1": -1.13, "H2": 0.55, "H3": 0.54}, "work_function_eV": {"the_layer_alone": 2.95, "with_it": 3.02}, "wavenumbers_cm-1": "122 172 196 291 543 614 1533 3326 3386", "to_the_nearest_spectators_Å": ["O1–H(l) 2.52", "O1–C(l) 3.12", "H3–H(l) 3.96"], "structure_Å": "O1 0.00 0.00 1.58; H2 -0.07 -0.93 1.25; H3 -0.80 0.42 1.18; Ru(s) 1.52 0.77 -0.04; H(l) 0.68 1.72 3.29; C(l) 2.86 -0.39 2.76; H(l) -4.05 -1.68 2.00"}, "notes": ["Some of the clean face's values are from a cell of another width."], "run_times": ["a search for a fragment's layers with the learned potential PET-MAD (220 atoms): 7,335 s on 16 vCPUs (AMD EPYC).", "anneals by molecular dynamics, and relaxations with a learned potential, and not DFT (160 atoms): 135 s on one shared H100.", "relaxations with a learned potential, and not DFT, 2 runs (160 to 163 atoms): 1 to 3 s each on one shared H100.", "rev-vdW-DF2 relaxation of a slab in our DFT code, 8 runs (160 to 163 atoms): 445 to 1,974 s each on 16 vCPUs (AMD EPYC, Intel Xeon).", "rev-vdW-DF2 single point on a slab in our DFT code, with a search for lower electronic states, 3 runs (160 to 163 atoms): 194 to 1,150 s each on 16 vCPUs (AMD EPYC, Intel Xeon).", "a search for a fragment's poses with the learned potential PET-MAD (103 atoms): 220 s on 16 vCPUs (Intel Xeon).", "a search for a fragment's poses among spectators with the learned potential PET-MAD (163 atoms): 1,268 s on 16 vCPUs (AMD EPYC).", "r²SCAN+rVV10 single point on a slab in our DFT code, with a search for lower electronic states, 2 runs (160 to 163 atoms): 316 to 442 s each on 16 vCPUs (AMD EPYC).", "optB88-vdW single point on a slab in our DFT code, with a search for lower electronic states, 2 runs (160 to 163 atoms): 80 to 87 s each on 16 vCPUs (AMD EPYC).", "RPBE single point on a slab in our DFT code, with a search for lower electronic states, 2 runs (160 to 163 atoms): 51 to 64 s each on 16 vCPUs (AMD EPYC).", "rev-vdW-DF2 force constants of an adsorbate by finite differences in our DFT code (163 atoms): 2,152 s on 16 vCPUs (Intel Xeon)."]}